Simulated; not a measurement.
{"formula": "LiTl(BF4)2", "space_group": "R-3", "property": "refractive index and optical absorption", "method": {"name": "r²SCAN by independent particles, moved to HSE06's gap, without excitons, local fields, phonons or spin–orbit coupling", "program": "dft", "known_error": "In our tests on 54 crystals with direct gaps over 1.2 eV, it missed the refractive index measured below the gap by 3% on average, while Abbe numbers were about a quarter too high, and absorption near the edge was often only half the measured."}, "notes": ["The onsets share the error of HSE06's gap. In our tests on ten halides of Tl or Pb, HSE06 without spin–orbit coupling missed the measured gap by 0.3 eV on average, either way.", "In our tests on five halides of Tl or Pb, HSE06's gap with the coupling was 0.4 to 1.0 eV narrower than the measured one.", "Coordinates of k are in the reciprocal axes of the conventional cell.", "The remaining notes are on the crystal's structure and ground state.", "Without spin–orbit coupling, the gap in r²SCAN of a halide of Tl or Pb is typically about 10% too narrow.", "With spin–orbit coupling a gap in r²SCAN is usually too narrow, so it needn't be nearer the real one than the gap without."], "caution": "Some of these results are doubtful; see the notes after them.", "values": {"refractive_index_at_long_wavelengths": 1.48, "electronic_permittivity": 2.2, "refractive_index_at_589_nm": 1.5, "refractive_index_at_589_nm_by_polarisation": {"across c": 1.5, "along c": 1.49}, "birefringence_at_long_wavelengths": 0.004, "birefringence_at_589_nm": 0.004, "abbe_number": 59, "onset_of_direct_absorption_at_1_per_μm_eV": 7.63, "onset_above_band_gap_eV": 0.44, "onset_of_direct_absorption_at_10_per_μm_eV": 7.64, "direct_absorption_at_589_nm_per_μm": 0, "efficiency_of_an_ideal_solar_cell_0.5_μm_thick_by_direct_absorption_percent": 0.0}, "structure": {"cell": {"a": 4.869, "c": 22.312}, "sites": [["Li", "3a", 0, 0, 0], ["Tl", "3b", 0, 0, 0.5], ["B", "6c", 0, 0, 0.2612], ["F", "6c", 0, 0, 0.1975], ["F", "18f", 0.0417, 0.4178, 0.3861]], "relaxed_in": "r²SCAN", "starting_structure": "a calculated one from the Alexandria database"}, "ground_state": {"method": "r²SCAN", "program": "dft", "energy_above_hull_meV_per_atom": 0, "magnetic_order": "none"}, "notes_on_the_results": {"notes": ["Every transition is moved up by 0.73 eV, which makes the least direct gap 7.63 eV, as in HSE06. The band gap in HSE06 is 7.18 eV, and without phonons nothing is absorbed between the two.", "The transition across r²SCAN's least direct gap, at the zone-boundary point k = (0, 0.5, 1), is allowed: its Kane energy 2|p|²/m is 3.71 eV, as a mean over polarisations (5.1 across c and 0.93 along c).", "Up to 15 eV, the mean ε₂, smoothed by 0.1 eV, has peaks of 5.1 at 8.1 eV, 2.2 at 9.4 eV, 0.62 at 13.7 eV and 0.84 at 14.6 eV.", "Spin–orbit coupling, which is left out, narrows the least direct gap by 0.55 eV, and may move the onsets by as much."]}, "run_times": {"this_property": ["HSE06 single point with band energies (12 atoms, 32 k-points, bands at 1 k-point): 13 s on 16 vCPUs (Intel Xeon).", "r²SCAN single point with independent-particle optics (12 atoms, 108 k-points, 78 bands, k·p interpolation between the k-points): 31 s on 4 vCPUs (Intel Xeon).", "r²SCAN single point with independent-particle optics (12 atoms, 108 k-points, 1 k-point for the optics, 27 empty bands): 15 s on 4 vCPUs (Intel Xeon).", "Together these used 6.5 vCPU-minutes."]}}